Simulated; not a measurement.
{"formula": "HfCo2Ga3", "space_group": "P6/mmm", "property": "relaxed structure and formation energy", "method": {"name": "r²SCAN", "program": "dft", "known_error": "On magnetic metals in our tests, it missed measured formation enthalpies by 0.08 eV per atom and volumes by 2% on average. Its competing phases and elements may have used any of our builds. Put on one zero, their energies agreed within 0.13 meV per atom in nine of ten, but about one magnetic run in fifty ended in another state."}, "notes": ["A learned potential took the relaxation's first steps, and DFT finished it. No distortion of lower symmetry was looked for, except any that an order of spins or orbitals brings, so the crystal may be unstable against one.", "The values with spin–orbit coupling rest on a further run, with no atom moved and the spins started along c. All the others leave it out.", "The hull is built from a list of measured and predicted phases of these elements, in the same method. Most of those were relaxed by a learned potential and then loosely by DFT, which in a few left the potential's cell as it was.", "In our tests the cohesive energies of 22 transition metals missed by 0.4 eV per atom on average, and a compound carries its elements' errors in proportion.", "The states at the Fermi level are averaged over about 0.1 eV.", "The formation energy is relative to hcp Hf, ferromagnetic fcc Co (lower in r²SCAN than its usual form) and α-Ga.", "Our list of phases has no other structure of this formula, so none was compared.", "r²SCAN puts the magnetic metals Cr, Fe and Co too low in energy beside many of their compounds, so one that has been made can seem unstable, most of all where that element is among its competing phases. In our tests, the formation energies of CoSb, Co₂P, Zr₂Co, HfCo₂, FeGe, FeSi and Cr₃Si lay about 0.1 to 0.2 eV per atom above measured ones, but those of Pt's alloys with Cr or Fe (CrPt₃, FePt, FePt₃ and Fe₃Pt) lay about as far below."], "caution": "Some of these results are doubtful; see the notes after them.", "values": {"formation_energy_eV_per_atom": -0.283, "energy_above_hull_meV_per_atom": 99, "cohesive_energy_eV_per_atom": 4.34, "band_gap_eV": 0.0, "states_at_fermi_level_per_eV_per_atom": 0.33, "unenhanced_sommerfeld_coefficient_mJ_per_K2_per_mol_of_atoms": 0.79, "density_g_per_cm3": 9.93, "volume_Å3_per_atom": 14.08, "magnetic_order": "antiferromagnetic", "kind_of_order_is_decided_in_this_method": false, "net_moment_μB_per_formula_unit": 0.0, "formation_energy_with_spin_orbit_eV_per_atom": -0.283, "band_gap_with_spin_orbit_eV": 0.0, "states_at_fermi_level_with_spin_orbit_per_eV_per_atom": 0.34, "dimensions_of_bonding": 3, "is_polar": false, "nearest_neighbours_Å": {"Co–Ga": 2.43, "Hf–Co": 2.88}, "neighbours": {"Hf": "6 Co at 2.88 Å and 12 Ga at 3.17 Å", "Co": "6 Ga at 2.43 Å, 3 Hf at 2.88 Å and 3 Co at 2.88 Å", "Ga": "4 Co at 2.43 Å, 4 Ga at 2.50 Å and 4 Hf at 3.17 Å [icosahedron]"}, "shortest_distances_of_other_pairs_Å": {"Hf–Hf": 3.91}, "lowest_mixture_of_other_formulas": [{"formula": "HfCoGa2", "space_group": "I4mm", "share_of_atoms": 0.444, "formation_energy_eV_per_atom": -0.478, "structure_is_from": "the Materials Project"}, {"formula": "CoGa2", "space_group": "P4/mmm", "share_of_atoms": 0.333, "formation_energy_eV_per_atom": -0.204, "structure_is_by_analogy": true}, {"formula": "Co2HfGa", "space_group": "Fm-3m", "share_of_atoms": 0.222, "formation_energy_eV_per_atom": -0.457, "structure_is_from": "the Materials Project"}], "energy_above_that_mixture_meV_per_atom": 99}, "structure": {"cell": {"a": 4.992, "c": 3.915}, "sites": [["Hf", "1a", 0, 0, 0], ["Co", "2c", "1/3", "2/3", 0], ["Ga", "3g", 0.5, 0, 0.5]], "relaxed_in": "r²SCAN", "before_relaxation": {"source": "a calculated one from the Alexandria database", "space_group": "P6/mmm", "cell": {"a": 5.043, "c": 3.945}, "sites": [["Hf", "1a", 0, 0, 0], ["Co", "2c", "1/3", "2/3", 0], ["Ga", "3g", 0.5, 0, 0.5]]}}, "notes_on_the_results": {"notes": ["The magnetic order is undecided, since the lowest states are too close to rank with confidence. DFT often gives a metal weak moments that the real one lacks, so this one's may not be real."]}, "run_times": {"relaxation_and_ground_state": ["The learned potential PET-OMat, first guess at the structure, which DFT may not use (6 atoms): 8 s on 4 vCPUs (AMD EPYC).", "r²SCAN single point, 16 runs: from 3 s (6 atoms, 441 k-points, light settings) to 85 s (12 atoms, 216 k-points, spin-polarised, light settings) on 4 vCPUs, summing to 6.5 min.", "r²SCAN single point (12 atoms, 700 k-points, spin-polarised): 33 s on 16 vCPUs (Intel Xeon).", "r²SCAN relaxation, 2 runs (6 atoms, 640 k-points): 9 s (5 steps) and 12 s (6 steps) on 4 vCPUs (Intel Xeon).", "r²SCAN relaxation, 2 runs: 9 s (6 atoms, 1,300 k-points, 4 steps) and 21 s (12 atoms, 700 k-points, spin-polarised, 5 steps) on 16 vCPUs.", "r²SCAN single point with band energies (12 atoms, 700 k-points, bands at 228 k-points, spin-polarised): 36 s on 16 vCPUs (AMD EPYC).", "r²SCAN single point with density of states (12 atoms, 144 k-points, 1,152-point k-mesh for the density of states, spin-polarised): 15 s on 16 vCPUs (AMD EPYC).", "r²SCAN+SOC single point with density of states (12 atoms, 144 k-points, 1,152-point k-mesh for the density of states): 2.7 min on 16 vCPUs (Intel Xeon).", "Together these used 1.7 vCPU-hours."]}}